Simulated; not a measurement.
{"series": "infrared bands: dissociative adsorption, as the reaction changes (crystal: Si; face: (001)-2×1; cover of the other sites: Cl; at the two atoms of one dimer (bare Si and bare Si))", "what_changes": "the reaction", "about": "These values are gathered from the members' own records, and the series may have further members that aren't given here. A pair of members is compared in the methods that have both. The methods disagree on it if two put it in opposite orders, each by more than any stated margin, and it's otherwise too close to tell if one is within that margin. Signs are counted likewise. A percentage is null where the mean size is within the margin. Agreement between methods doesn't show that they're right.", "quantities": [{"quantity": "the harmonic wavenumber of the highest heavy-atom stretch of Hal on A, after the step, in cm⁻¹", "methods_and_checks": ["Plane-wave PAW DFT on slabs in VASP 6.6.1, with each method's force constants at its own minimum, for the atoms around the named group alone. In the quantity's name, M stands for an added group's central atom, A for one of the face's own atoms other than C, N, O or a chalcogen, and Hal for a halogen. A mean is over r²SCAN+rVV10's modes of that motion, by our code's assignment, whatever their phase or intensity, so neither it nor a highest mode need be where a member's band peaks. The other methods' modes are matched to those. Anharmonicity, which these values lack, lowers a stretch of H by about 4%, or more if it's hydrogen-bonded. Against 31 measured bands of groups on semiconductors, r²SCAN+rVV10's wavenumbers (with anharmonicity for stretches of H, and otherwise harmonic) are a median 0.6% off, or 12 cm⁻¹, with 12 too high. 30 are within 6%, and the worst is 7% off. Of 23 differences of 20 cm⁻¹ or more between like bands, 23 have the right sign, and their median error is 30%. That passed our marks, which were a median of 2.5%, nine in ten within 6%, four signs in five, and differences to 50%."], "members": [{"member": "AsCl₃(g) → AsCl₂* + Cl*", "note": "Here it's the highest heavy-atom stretch of Cl on Si.", "r²SCAN+rVV10": 547.0, "rev-vdW-DF2": 527.0, "PBEsol": 538.0}, {"member": "SiHCl₃(g) → SiHCl₂* + Cl*", "note": "Here it's the highest heavy-atom stretch of Cl on Si.", "r²SCAN+rVV10": 534.0, "rev-vdW-DF2": 513.0, "PBEsol": 525.0}], "agreement": {"margin": 10.0, "all methods": {"on_each_member's_sign": {"agree": 2, "disagree": 0}, "on_each_pair's_order": {"agree": 1, "disagree": 0}}, "rev-vdW-DF2 against r²SCAN+rVV10": {"on_each_member's_sign": {"agree": 2, "disagree": 0}, "on_each_pair's_order": {"agree": 1, "disagree": 0}, "mean_difference": -20.5, "mean_absolute_difference_as_percent_of_the_mean_size": 3.8, "mean_absolute_difference_in_changes_between_members_as_percent_of_their_mean_size": 7.7}, "PBEsol against r²SCAN+rVV10": {"on_each_member's_sign": {"agree": 2, "disagree": 0}, "on_each_pair's_order": {"agree": 1, "disagree": 0}, "mean_difference": -9.0, "mean_absolute_difference_as_percent_of_the_mean_size": 1.7, "mean_absolute_difference_in_changes_between_members_as_percent_of_their_mean_size": 0.0}}}, {"quantity": "the harmonic wavenumber of the highest heavy-atom stretch of Hal on M, after the step, in cm⁻¹", "methods_and_checks": ["Plane-wave PAW DFT on slabs in VASP 6.6.1, with each method's force constants at its own minimum, for the atoms around the named group alone. In the quantity's name, M stands for an added group's central atom, A for one of the face's own atoms other than C, N, O or a chalcogen, and Hal for a halogen. A mean is over r²SCAN+rVV10's modes of that motion, by our code's assignment, whatever their phase or intensity, so neither it nor a highest mode need be where a member's band peaks. The other methods' modes are matched to those. Anharmonicity, which these values lack, lowers a stretch of H by about 4%, or more if it's hydrogen-bonded. Against 31 measured bands of groups on semiconductors, r²SCAN+rVV10's wavenumbers (with anharmonicity for stretches of H, and otherwise harmonic) are a median 0.6% off, or 12 cm⁻¹, with 12 too high. 30 are within 6%, and the worst is 7% off. Of 23 differences of 20 cm⁻¹ or more between like bands, 23 have the right sign, and their median error is 30%. That passed our marks, which were a median of 2.5%, nine in ten within 6%, four signs in five, and differences to 50%."], "members": [{"member": "AsCl₃(g) → AsCl₂* + Cl*", "note": "Here it's the highest heavy-atom stretch of Cl on As.", "r²SCAN+rVV10": 398.0, "rev-vdW-DF2": 380.0, "PBEsol": 391.0}, {"member": "SiHCl₃(g) → SiHCl₂* + Cl*", "note": "Here it's the highest heavy-atom stretch of Cl on Si.", "r²SCAN+rVV10": 586.0, "rev-vdW-DF2": 563.0, "PBEsol": 574.0}], "agreement": {"margin": 10.0, "all methods": {"on_each_member's_sign": {"agree": 2, "disagree": 0}, "on_each_pair's_order": {"agree": 1, "disagree": 0}}, "rev-vdW-DF2 against r²SCAN+rVV10": {"on_each_member's_sign": {"agree": 2, "disagree": 0}, "on_each_pair's_order": {"agree": 1, "disagree": 0}, "mean_difference": -20.5, "mean_absolute_difference_as_percent_of_the_mean_size": 4.2, "mean_absolute_difference_in_changes_between_members_as_percent_of_their_mean_size": 2.7}, "PBEsol against r²SCAN+rVV10": {"on_each_member's_sign": {"agree": 2, "disagree": 0}, "on_each_pair's_order": {"agree": 1, "disagree": 0}, "mean_difference": -9.5, "mean_absolute_difference_as_percent_of_the_mean_size": 1.9, "mean_absolute_difference_in_changes_between_members_as_percent_of_their_mean_size": 2.7}}}]}